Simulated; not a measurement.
{"formula": "CaCrF4", "space_group": "I4/mcm", "property": "electronic permittivity and Born charges", "method": {"name": "HSE06 perturbation theory, with the ions held, on the structure from r²SCAN+U (U = 1 eV on Cr), in its magnetic order", "program": "dft", "known_error": "In our tests of HSE06 on 15 magnetic insulators, beside four in which it gave no value or didn't finish, the electronic permittivity was typically 6% from the measured one, and no crystal's mean error was much over 10%, except in two compounds of Eu, whose values were 20 and 51% too high."}, "notes": ["The indices and the reflectance, at normal incidence, hold well below the gap and above the vibrations, and the polarisability is by Clausius and Mossotti's relation. A single permittivity is a mean over directions, and the single index and the reflectance follow from the mean electronic permittivity. The principal indices are listed lowest first, and the birefringence is their spread.", "Tensors have x along a and y in the plane of a and b, and a Born tensor is that of the atom at its site's listed position, with a row for each direction of the field.", "The structure's stability wasn't tested in HSE06.", "The remaining notes are on the crystal's structure and ground state.", "In our tests on five chlorides and bromides, the gap in r²SCAN with a U was up to 1.5 eV too narrow. We have tested no fluoride, whose gap may be several eV too narrow.", "r²SCAN+U can choose the wrong magnetic order, or give one to a crystal that really has none."], "caution": "The crystal's structure or ground state is in some doubt; see the notes after the results.", "values": {"electronic_permittivity": 2.29, "refractive_index": 1.51, "principal_refractive_indices": [1.509, 1.513, 1.513], "birefringence": 0.004, "reflectance_below_the_gap": 0.042, "electronic_polarisability_Å3_per_formula_unit": 5.57, "electronic_permittivity_tensor": [[2.29, 0, 0], [0, 2.29, 0], [0, 0, 2.28]], "born_charges_e": [{"site": "Ca", "mean": 2.41, "tensor": [[2.43, 0, 0], [0, 2.43, 0], [0, 0, 2.38]]}, {"site": "Cr", "mean": 2.14, "tensor": [[2.02, 0.39, 0], [0.39, 2.02, 0], [0, 0, 2.4]]}, {"site": "F", "mean": -1.14, "tensor": [[-1.11, -0.08, -0.21], [-0.08, -1.11, -0.21], [-0.22, -0.22, -1.19]]}]}, "structure": {"cell": {"a": 5.421, "c": 10.592}, "sites": [["Ca", "4a", 0, 0, 0.25], ["Cr", "4d", 0, 0.5, 0], ["F", "16l", 0.185, 0.685, 0.13]], "relaxed_in": "r²SCAN+U (U = 1 eV on Cr)", "starting_structure": "a calculated one from the Alexandria database"}, "ground_state": {"method": "r²SCAN+U", "program": "dft", "energy_above_hull_meV_per_atom": 0, "magnetic_order": "ferromagnetic", "kind_of_order_is_decided_in_this_method": false}, "notes_on_the_results": {"notes": ["The remaining notes are on the crystal's structure and ground state.", "The lowest calculated mixture of competing phases rests on the fitted energy of Cr, with which that metal's compounds are usually off by 0.1 eV for each of its atoms, and seldom by over 0.3. Alloys and other metal-rich compounds of Cr are left out in r²SCAN+U, and one of them might lower the mixture.", "The magnetic order is undecided, since the lowest states are too close to rank with confidence.", "The gap depends on the order: in r²SCAN+U and on the same k-points, another state, with opposed spins and no net moment, has a gap that is 0.17 eV wider."]}, "run_times": {"this_property": ["HSE06 single point (12 atoms, 16 k-points, spin-polarised): 24 s on 16 vCPUs (AMD EPYC).", "HSE06 DFPT permittivity and Born charges with their ground state (12 atoms, 16 k-points, further k-points of its own for the field's response, spin-polarised): 79 s on 16 vCPUs (AMD EPYC).", "Together these used 27 vCPU-minutes."]}}